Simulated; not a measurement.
{"formula": "Ba2CmO4", "space_group": "Pbam", "property": "Bader charges", "method": {"name": "r²SCAN, with Bader's analysis of the density", "program": "our DFT code", "known_error": "In our tests on over 100 crystals, our DFT code's and VASP's mean charges of an element differed by 0.01 e in the median, and by about 0.3 e at most, in perchlorates, where our DFT code's match a calculation with all the electrons."}, "notes": ["Sites are numbered by element in the order of the structure's list, and are given only where an element's atoms differ by 0.05 e or more.", "A Bader charge is not an oxidation state: in a salt it's usually smaller, and in an alloy it also counts how the atoms share the space.", "Our own script averages the atoms' charges, and gives any maximum of the density on a bond between two like atoms of a non-metal or metalloid to those atoms.", "The values leave out spin–orbit coupling.", "The remaining notes are on the crystal's structure and ground state.", "Nearly all the compounds of Cm from which the hull is built are copies of like elements' compounds, so a missing competing phase is likelier than usual.", "A partly filled 5f shell has several states in r²SCAN, and a calculation can end in one that is up to 0.1 eV per atom above the lowest, with another gap and another ranking of the magnetic orders.", "The ground state's moments on curium are the spins alone, without the orbital moments that spin–orbit coupling brings. The real moments on curium, and their order, may be quite different, or they may vanish.", "r²SCAN puts the filled 5f levels of curium too high and the empty ones too low, so the real gap may be much wider than r²SCAN's, as it was by 1.5 to 2 eV in our tests of three dioxides.", "r²SCAN can choose the wrong magnetic order, or give one to a crystal that really has none."], "structure": {"cell": {"a": 6.491, "b": 10.661, "c": 3.711}, "sites": [["Ba", "4g", 0.0654, 0.3247, 0], ["Cm", "2b", 0, 0, 0.5], ["O", "4g", 0.2191, 0.0472, 0], ["O", "4h", 0.1291, 0.8193, 0.5]], "relaxed_in": "r²SCAN", "starting_structure": "a guess, made by putting other elements into another crystal's structure, with its cell estimated from like compounds, by learned potentials and a fit to DFT's volumes"}, "values": {"mean_charges_e": {"Ba": 1.53, "Cm": 2.22, "O": -1.32}, "charges_of_unlike_sites_e": {"O1": -1.39, "O2": -1.25}, "mean_basin_volumes_Å3": {"Ba": 24.0, "Cm": 16.6, "O": 15.9}}, "ground_state": {"method": "r²SCAN", "program": "our DFT code", "energy_above_hull_meV_per_atom": 20, "magnetic_order": "antiferromagnetic"}, "run_times": {"this_property": ["Our DFT code, r²SCAN single point with Bader charges (28 atoms, 72 k-points, spin-polarised): 65 s on 16 vCPUs (Intel Xeon)."]}}